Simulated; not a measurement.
{"formula": "Y6Co2Ga", "space_group": "Immm", "property": "surface energy and work function", "of": {"face": "(1 0 1)", "termination": "half a plane of Ga, with YCo at 0.77 Å beneath it as cut"}, "method": {"name": "r²SCAN on a slab", "program": "dft", "known_error": "In our r²SCAN tests on four faces of Fe and Ni, work functions were 0.25 to 1.0 eV too low, and Fe's mean surface energy matched measurement; other magnets' are untested."}, "notes": ["The slab was started in the crystal's magnetic order, and no other was tried at the face.", "The surface stress is rough: in our test on one face of a metal, it went from 0.8 to 1.9 N/m with the mesh and the thickness.", "The moments are sizes, for each element's outermost atoms, however deep those lie. Each is within a sphere whose radius is about 0.4 of its atom's shortest bond, so a change in that bond at the face changes the value by that alone.", "The cut leaves half of one plane on each side, and a face that ends in a whole plane can have very different values.", "The cut breaks 18.3 Y–Y (3.54 to 3.62 Å), 9.1 Y–Ga (3.32 to 3.66 Å), 6.1 Y–Co (2.89 Å) and 1.5 Co–Co (2.16 Å) bonds per nm², for the two new faces together.", "The slab is bare and stoichiometric. A learned potential (PET-OMat) chose its cut and starting positions, from which r²SCAN relaxed it. A reconstruction may have been missed, and no other thickness was tried.", "The remaining notes are on the crystal's structure and ground state.", "r²SCAN puts the magnetic metals Cr, Fe and Co too low in energy beside many of their compounds, so one that has been made can seem unstable, most of all where that element is among its competing phases.", "r²SCAN can give a metal moments that are too large, or that the real one lacks, and can choose the wrong order."], "caution": "The crystal's structure or ground state is in some doubt; see the notes after the results.", "values": {"surface_energy_J_per_m2": 1.18, "work_function_eV": 3.46, "tensile_surface_stress_averaged_over_directions_N_per_m": 0.5, "outer_atoms_move_out_from_slab_middle_A": {"Ga": -0.58}, "moment_within_spheres_of_topmost_atoms_μB": {"Co": {"least": 1.21, "greatest": 1.56}}, "their_moment_within_spheres_in_the_crystal_μB": {"Co": 1.16}}, "structure": {"cell": {"a": 9.421, "b": 9.618, "c": 9.881}, "sites": [["Y", "8l", 0, 0.2955, 0.2276], ["Y", "8m", 0.2021, 0, 0.1803], ["Y", "8n", 0.2847, 0.3173, 0], ["Co", "4g", 0, 0.1174, 0], ["Co", "4i", 0, 0, 0.3907], ["Ga", "2b", 0, 0.5, 0.5], ["Ga", "2d", 0.5, 0, 0.5]], "relaxed_in": "r²SCAN", "starting_structure": "a calculated one from the Materials Project", "slab": {"atoms": 72, "thickness_A": 13.6, "surface_cell": {"a": 9.62, "b": 13.65, "gamma": 90.0}}}, "ground_state": {"method": "r²SCAN", "program": "dft", "energy_above_hull_meV_per_atom": 19, "magnetic_order": "antiferromagnetic", "kind_of_order_is_decided_in_this_method": false}, "notes_on_the_results": {"notes": ["Another cut of this face gives 1.23 J/m², as the mean of its two sides.", "The remaining notes are on the crystal's structure and ground state.", "The magnetic order is undecided, since the lowest states are too close to rank with confidence."]}, "run_times": {"this_property": ["The learned potential PET-OMat, first guess at the structure, which DFT may not use (36 atoms): 8 s on 4 vCPUs (Intel Xeon).", "The learned potential PET-OMat, screening and relaxations of candidate slabs, 4 runs: from 94 s (at most 96 atoms, 1 face) to 3.8 min (at most 96 atoms, 7 faces) on 16 vCPUs (AMD EPYC), summing to 11 min.", "r²SCAN relaxation in a fixed cell, 5 runs (72 atoms, spin-polarised, cell with vacuum): from 13 min (12 k-points, 6 steps) to 32 min (12 k-points, 13 steps) on 16 vCPUs (AMD EPYC), summing to 94 min.", "r²SCAN single point, 8 runs (spin-polarised): from 2.1 min (36 atoms, 252 k-points) to 21 min (72 atoms, 24 k-points, cell with vacuum) on 16 vCPUs (AMD EPYC), summing to 81 min.", "Together these used 50 vCPU-hours.", "These runs were for 5 cuts of its faces together."]}}